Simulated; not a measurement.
{"formula": "ScPaTe4", "space_group": "C2/m", "property": "spin–orbit splittings at the band edges", "method": {"name": "r²SCAN with spin–orbit coupling", "program": "dft", "known_error": "In our tests on 11 semiconductors with no atom heavier than tellurium, r²SCAN's split-off energies were typically 5% under the measured ones (in Carrier and Wei, arXiv:cond-mat/0403409), while its gaps are usually too narrow, and its spin splittings have had only one test against measurement (Sakano et al., arXiv:1205.3005)."}, "notes": ["The bands, and so the gap, were made self-consistent with spin–orbit coupling, with no atom moved.", "The crystal has an inversion, which with time reversal keeps every level twofold, so no band's spins are split.", "Coordinates of k are in the reciprocal axes of the conventional cell.", "The remaining notes are on the crystal's structure and ground state.", "Few compounds of Pa have been made, so a missing competing phase is likelier than usual.", "Without spin–orbit coupling, a narrow gap in r²SCAN+rVV10 of a compound of Sb, Te, Hg or Tl can be too wide as well as too narrow.", "With spin–orbit coupling a gap in r²SCAN+rVV10 is usually too narrow, so it needn't be nearer the real one than the gap without."], "structure": {"cell": {"a": 15.273, "b": 4.25, "c": 7.178, "beta": 117.86}, "sites": [["Sc", "2a", 0, 0, 0], ["Pa", "2d", 0, 0.5, 0.5], ["Te", "4i", 0.13, 0, 0.458], ["Te", "4i", 0.375, 0, 0.037]], "relaxed_in": "r²SCAN+rVV10", "starting_structure": "a calculated one from the Alexandria database"}, "values": {"r²SCAN_gap_without_the_coupling_eV": 0.8, "r²SCAN_gap_with_the_coupling_eV": 0.61, "valence_top_at": "zone-boundary point k = (0, 0, 0.5)", "conduction_bottom_at": "near k = (0, 0.5, 0)", "valence_spin_splitting_meV": 0, "valence_spin_splitting_coefficient_α_eV_Å": 0, "conduction_spin_splitting_meV": 0, "conduction_spin_splitting_coefficient_α_eV_Å": 0}, "ground_state": {"method": "r²SCAN+rVV10", "program": "dft", "energy_above_hull_meV_per_atom": 27, "magnetic_order": "none"}, "notes_on_the_results": {"notes": ["Without the coupling, neither edge is a threefold level that lies clear of the other bands, so no split-off energy is given."]}, "run_times": {"this_property": ["r²SCAN single point, 2 runs (6 atoms): 5 s (48 k-points) and 9 s (192 k-points) on 4 vCPUs (AMD EPYC).", "r²SCAN single point with band energies, 2 runs (6 atoms, 120 k-points): 21 s (bands at 20 k-points) and 29 s (bands at 146 k-points) on 4 vCPUs (Intel Xeon).", "r²SCAN+SOC single point with band energies (6 atoms, 64 k-points, with a search for the band edges over many further k-points): 7 s on 16 vCPUs (AMD EPYC).", "Together these used 6.1 vCPU-minutes."]}}